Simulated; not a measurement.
{"formula": "Nd(OH)3", "space_group": "P6_3/m", "property": "relaxed structure and formation energy", "method": {"name": "r²SCAN", "program": "our DFT code", "known_error": "On compounds of trivalent lanthanides with 4f in the core in our tests, it missed measured volumes by 1.5% and five formation enthalpies by 0.1 eV per atom on average. Its competing phases and elements may have used one too. Put on one zero, their energies agreed within 0.13 meV per atom in nine of ten, but about one magnetic run in fifty ended in another state."}, "notes": ["A learned potential took the relaxation's first steps, and DFT finished it. No distortion of lower symmetry was looked for, except any that an order of spins or orbitals brings, so the crystal may be unstable against one.", "The hull is built from a list of measured and predicted phases of these elements, in the same method. Most of those were relaxed by a learned potential and then loosely by DFT, which in a few left the potential's cell as it was.", "The formation energy leaves out zero-point energy, which matters with so much hydrogen.", "The formation energy is relative to double hcp Nd, O₂ molecules and H₂ molecules.", "Nd is calculated as trivalent, with its 4f electrons held in the core, so their moment and levels are left out. Its PAW file is pslibrary's, regenerated with an added f projector that was set by agreement with VASP.", "Holding 4f in the core leaves false steps in formation energy from one lanthanide to the next. In our tests against measurement, and relative to La₂O₃, the sesquioxides in plain r²SCAN are bound too weakly by 0.4 eV for each Pr, 0.25 for Nd and 0.1 for Sm, and too strongly by up to 0.1 for Tb to Er and 0.2 for Tm. Gd's and Lu's, with 4f in the valence, are 0.15 and 0.2 too weak on that scale. The steps are smaller in alloys. The energy above the hull mostly cancels these steps. A frozen 4f shell overstates the lanthanides' contraction. In our r²SCAN tests against measured cells, insulators' volumes were typically 2% too large with Pr or Nd and 1 to 2% too small with Dy to Tm, against 0.5% too large with Y, La or Lu.", "The gap in r²SCAN is usually too narrow, but the 4f levels that are left out, above all Pr's and Tb's, can really lie inside a wide gap, and make the real one narrower still."], "values": {"formation_energy_eV_per_atom": -2.071, "energy_above_hull_meV_per_atom": 0, "band_gap_eV": 4.29, "gap_is_direct": true, "least_direct_gap_eV": 4.29, "density_g_per_cm3": 4.84, "volume_Å3_per_atom": 9.58, "magnetic_order_without_4f_moments": "none", "dimensions_of_bonding": 3, "is_polar": false, "nearest_neighbours_Å": {"O–H": 0.96, "Nd–O": 2.51}, "neighbours": {"Nd": "9 O (3 at 2.51 and 6 at 2.52 Å) [NdO₉ tricapped trigonal prism]", "O": "1 H at 0.96 Å and 3 Nd (1 at 2.51 and 2 at 2.52 Å)", "H": "1 O at 0.96 Å, facing 2 O at 2.44 Å (O–H···O 114°)"}, "shortest_distances_of_other_pairs_Å": {"Nd–Nd": 3.73}, "lowest_mixture_of_other_formulas": [{"formula": "NdO(OH)", "space_group": "P2_1", "share_of_atoms": 0.571, "formation_energy_eV_per_atom": -2.742, "structure_is_from": "the Materials Project"}, {"formula": "H2O", "space_group": "Cmc2_1", "share_of_atoms": 0.429, "formation_energy_eV_per_atom": -1.045, "structure_is_from": "the Materials Project"}], "energy_above_that_mixture_meV_per_atom": -56}, "measured": ["The measured enthalpy of formation is −2.078 eV per atom, at 298 K, by solution calorimetry, taken here to be of the form with space group P6_3/m (quoted by Morss and Williams, ANL/CP-74763, 1992).", "The measured standard entropy is 18.56 J/(K·mol of atoms) (quoted by Pan and Zhu, arXiv:2405.03515, 2024).", "A measured enthalpy of formation is usually for about 298 K, and from the elements in their standard states. It includes zero-point motion and the heat that the compound and its elements take up from 0 K, which a calculated formation energy leaves out.", "Measured: density 4.88 g/cm³.", "Measured: density 4920 kg/m³ (hexagonal).", "Measured: formation enthalpy -1413 kJ/mol, or -2.092 eV/atom (hexagonal, 298 K).", "Measured: formation enthalpy -1403 kJ/mol (powder, 298.15 K, solution calorimetry).", "Measured: formation enthalpy -1403.6 kJ/mol."], "structure": {"cell": {"a": 6.446, "c": 3.727}, "sites": [["Nd", "2c", "1/3", "2/3", 0.25], ["O", "6h", 0.3926, 0.082, 0.25], ["H", "6h", 0.2752, 0.1326, 0.25]], "relaxed_in": "r²SCAN", "before_relaxation": {"source": "a calculated one from the Materials Project", "space_group": "P6_3/m", "cell": {"a": 6.425, "c": 3.725}, "sites": [["Nd", "2c", "1/3", "2/3", 0.25], ["O", "6h", 0.3916, 0.0822, 0.25], ["H", "6h", 0.275, 0.1352, 0.25]]}}, "notes_on_the_results": {"notes": ["Through its 9 O, Nd shares faces with 2 Nd, and edges with 6 Nd.", "Learned potentials relaxed some other structures of this formula and put them higher, and DFT didn't calculate them, so one may still be lower. The nearest are in space groups Pm and P2_1/m, and are estimated to lie about 5 and 5 meV per atom higher.", "The relaxed crystal is itself among the listed phases, one from the Materials Project, and the Materials Project or the COD lists a sample in its space group.", "No moments survive from a start with parallel spins.", "The band gap is direct, at Γ."]}, "run_times": {"relaxation_and_ground_state": ["The learned potential PET-OMat, first guess at the structure, which DFT may not use (14 atoms): 7 s on 4 vCPUs (AMD EPYC).", "Our DFT code, r²SCAN single point, 2 runs (14 atoms): 10 s (96 k-points, spin-polarised) and 13 s (360 k-points) on 4 vCPUs (Intel Xeon).", "Our DFT code, r²SCAN relaxation (14 atoms, 96 k-points, 8 steps): 9 s on 4 vCPUs (Intel Xeon).", "Our DFT code, r²SCAN single point with band energies, 2 runs (14 atoms, 96 k-points): 6 s (bands at 3 k-points) and 9 s (bands at 86 k-points) on 4 vCPUs.", "Together these used 3.6 vCPU-minutes."]}}